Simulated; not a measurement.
{"formula": "Tl3ThNp2Te6", "space_group": "C2/m", "property": "Bader charges", "method": {"name": "r²SCAN+rVV10, with Bader's analysis of the density", "program": "our DFT code", "known_error": "In our tests on over 100 crystals, our DFT code's and VASP's mean charges of an element differed by 0.01 e in the median, and by about 0.3 e at most, in perchlorates, where our DFT code's match a calculation with all the electrons."}, "notes": ["A Bader charge is not an oxidation state: in a salt it's usually smaller, and in an alloy it also counts how the atoms share the space.", "Our own script averages the atoms' charges, and gives any maximum of the density on a bond between two like atoms of a non-metal or metalloid to those atoms.", "Electrons between the atoms, as in an electride, count as an atom's unless the density has a maximum there.", "The values leave out spin–orbit coupling.", "The remaining notes are on the crystal's structure and ground state.", "A partly filled 5f shell has several states in r²SCAN, and a calculation can end in one that is up to 0.1 eV per atom above the lowest, with another gap and another ranking of the magnetic orders. In our tests, r²SCAN's volumes for metals with moments on uranium, plutonium or americium ran from 6% too small to 15% too large.", "The ground state's moments on neptunium are the spins alone, without the orbital moments that spin–orbit coupling brings. The real moments on neptunium, and their order, may be quite different, and in many such metals they vanish.", "r²SCAN+rVV10 can give a metal moments that are too large, or that the real one lacks, and can choose the wrong order."], "caution": "The crystal's structure or ground state is in some doubt; see the notes after the results.", "values": {"mean_charges_e": {"Tl": 0.49, "Th": 1.92, "Np": 1.56, "Te": -1.09}, "mean_basin_volumes_Å3": {"Tl": 31.9, "Th": 24.9, "Np": 24.7, "Te": 42.4}}, "structure": {"cell": {"a": 7.738, "b": 13.396, "c": 8.583, "beta": 107.47}, "sites": [["Tl", "2a", 0, 0, 0], ["Tl", "4g", 0, 0.3323, 0], ["Th", "2d", 0, 0.5, 0.5], ["Np", "4h", 0, 0.1663, 0.5], ["Te", "4i", 0.244, 0, 0.7245], ["Te", "8j", 0.24, 0.3344, 0.7235]], "relaxed_in": "r²SCAN+rVV10", "starting_structure": "a calculated one from the Alexandria database"}, "ground_state": {"method": "r²SCAN+rVV10", "program": "our DFT code", "energy_above_hull_meV_per_atom": 41, "magnetic_order": "antiferromagnetic", "kind_of_order_is_decided_in_this_method": false}, "notes_on_the_results": {"notes": ["The remaining notes are on the crystal's structure and ground state.", "The magnetic order is undecided, since the lowest states are too close to rank with confidence.", "The ground state's Fermi level lies about 0.4 eV above a gap of about 0.8 eV, with 2 electrons between them for every 24 atoms. DFT can miss strong correlation in the 5f bands of neptunium, so the real states at the Fermi level may be quite different."]}, "run_times": {"this_property": ["Our DFT code, r²SCAN+rVV10 single point with Bader charges, with its SCF unconverged (24 atoms, 120 k-points, spin-polarised): 16 min on 16 vCPUs (Intel Xeon).", "Our DFT code, r²SCAN+rVV10 single point with Bader charges (24 atoms, 120 k-points, spin-polarised): 26 min on 32 vCPUs (Intel Xeon).", "Together these used 18 vCPU-hours."]}}